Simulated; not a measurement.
{"formula": "SbO2F", "space_group": "Cc", "property": "phonon spectrum", "method": {"name": "harmonic phonons by finite displacements in r²SCAN", "program": "The DFT code for the forces and phonopy 4.13 for the dynamical matrices, with our own scripts for the force constants, their interpolation and the sums", "known_error": "In our tests of r²SCAN on insulators without moments, the highest optical frequency at Γ, without any longitudinal shift, was typically 1.3% from the measured one (91 crystals) and the entropy at 298 K 1.2% (62), with nine in ten within about 6 and 4%, but one soft polar mode was 30% too low. Those tests had phonopy's usual interpolation, and not this one, which hasn't been tested against measurement. It's least sure for the softest sound waves, which it can make too stiff or too soft, and so for the displacements, above all in layers, chains or molecules."}, "notes": ["The force constants are from frozen waves at 6 distinct wavevectors, on a superlattice that is at least 10 Å across.", "The LO–TO splitting is from Born charges and ε∞ found by perturbation theory with r²SCAN.", "The optical frequencies at Γ are without the shift of the longitudinal modes.", "The sums over the modes are given whether or not the crystal survives to each temperature, and leave out anharmonicity and thermal expansion.", "An instability between the calculated wavevectors could be missed, as could a weak one to a uniform strain.", "The Debye temperature is that of a Debye spectrum with the same mean frequency, and can lie far from the usual one, which rests on the sound waves.", "Wavevectors q are in the reciprocal axes of the conventional cell.", "The values leave out spin–orbit coupling.", "The remaining notes are on the crystal's structure and ground state.", "The gap in r²SCAN is typically 20 to 30% too narrow, by our tests."], "caution": "The crystal's structure or ground state is in some doubt; see the notes after the results.", "structure": {"cell": {"a": 8.618, "b": 5.17, "c": 5.468, "beta": 124.58}, "sites": [["Sb", "4a", 0, 0.2185, 0], ["O", "4a", 0.0665, 0.0781, 0.7489], ["O", "4a", 0.2403, 0.3804, 0.2622], ["F", "4a", 0.4315, 0.0559, 0.7495]], "relaxed_in": "r²SCAN", "starting_structure": "a calculated one from the Materials Project"}, "values": {"has_imaginary_modes": false, "highest_frequency_cm-1": 918, "optical_frequencies_at_gamma_cm-1": [169, 187, 196, 198, 208, 211, 240, 258, 276, 319, 342, 351, 363, 398, 452, 456, 459, 733, 795, 825, 894], "highest_longitudinal_frequency_at_gamma_cm-1": 918, "frequencies_at_zone_boundary_cm-1": {"q = (1/2, 1/2, 1/2)": [70, 82, 100, 181, 186, 194, 209, 216, 241, 254, 277, 294, 312, 317, 365, 400, 405, 457, 465, 494, 750, 820, 869, 881], "q = (1, 0, 0)": [77, 80, 113, 181, 184, 204, 214, 236, 242, 256, 260, 308, 309, 329, 346, 397, 414, 459, 460, 491, 797, 816, 855, 881], "q = (1/2, 1/2, 0)": [123, 130, 144, 159, 182, 191, 204, 210, 236, 257, 279, 300, 308, 321, 367, 388, 411, 441, 454, 483, 769, 796, 844, 915], "q = (1, 0, 1/2)": [124, 124, 161, 161, 184, 184, 193, 193, 264, 264, 287, 287, 313, 313, 362, 362, 430, 430, 466, 466, 773, 773, 895, 895], "q = (0, 0, 1/2)": [125, 125, 159, 159, 197, 197, 216, 216, 229, 229, 283, 283, 335, 335, 363, 363, 430, 430, 462, 462, 780, 780, 896, 896]}, "dispersion_cm-1": {"(ζ, 0, 0)": {"ζ = 0": [0, 0, 0, 171, 187, 198, 201, 208, 212, 258, 272, 292, 319, 347, 351, 363, 410, 456, 459, 471, 733, 796, 894, 919], "ζ = 1/4*": [31, 32, 88, 173, 188, 199, 200, 213, 215, 260, 265, 302, 317, 341, 348, 365, 415, 451, 457, 472, 742, 796, 896, 910], "ζ = 1/2*": [57, 58, 159, 178, 190, 195, 201, 216, 217, 263, 264, 307, 314, 329, 351, 368, 432, 439, 458, 476, 767, 796, 888, 897], "ζ = 3/4*": [72, 75, 147, 177, 188, 204, 207, 223, 230, 263, 264, 307, 311, 328, 349, 381, 426, 452, 459, 485, 797, 798, 865, 889], "ζ = 1": [77, 80, 113, 181, 184, 204, 214, 236, 242, 256, 260, 308, 309, 329, 346, 397, 414, 459, 460, 491, 797, 816, 855, 881]}, "(0, ζ, 0)": {"ζ = 0": [0, 0, 0, 169, 193, 196, 206, 211, 240, 256, 276, 276, 320, 342, 355, 398, 408, 452, 458, 487, 780, 795, 825, 915], "ζ = 1/4*": [45, 75, 77, 168, 188, 194, 214, 221, 238, 254, 265, 290, 314, 342, 356, 391, 408, 453, 459, 490, 781, 797, 823, 914], "ζ = 1/2*": [83, 124, 131, 172, 180, 192, 201, 218, 241, 259, 273, 301, 309, 326, 366, 382, 407, 451, 462, 491, 789, 802, 821, 908], "ζ = 3/4*": [101, 109, 113, 174, 180, 206, 214, 222, 241, 261, 274, 289, 319, 325, 354, 392, 411, 448, 468, 489, 796, 816, 828, 897], "ζ = 1": [77, 80, 113, 181, 184, 204, 214, 236, 242, 256, 260, 308, 309, 329, 346, 397, 414, 459, 460, 491, 797, 816, 855, 881]}, "(0, 0, ζ)": {"ζ = 0": [0, 0, 0, 179, 187, 198, 203, 208, 221, 258, 276, 319, 335, 349, 351, 363, 399, 454, 456, 459, 733, 817, 894, 902], "ζ = 1/8*": [39, 42, 57, 178, 184, 199, 203, 214, 224, 255, 275, 316, 332, 349, 355, 362, 400, 454, 455, 460, 737, 814, 895, 902], "ζ = 1/4*": [75, 81, 110, 174, 179, 203, 204, 223, 229, 246, 273, 307, 330, 344, 361, 364, 406, 450, 456, 461, 747, 807, 895, 900], "ζ = 3/8*": [106, 113, 154, 169, 170, 210, 210, 224, 231, 232, 275, 295, 332, 340, 361, 366, 417, 441, 459, 462, 763, 795, 896, 898], "ζ = 1/2": [125, 125, 159, 159, 197, 197, 216, 216, 229, 229, 283, 283, 335, 335, 363, 363, 430, 430, 462, 462, 780, 780, 896, 896]}}, "density_of_states": {"bin_width_cm-1": 50, "percent_of_modes": [0, 5, 7, 13, 13, 12, 9, 8, 7, 9, 0, 0, 0, 0, 0, 6, 3, 6, 2]}, "mean_frequency_cm-1": 370, "mean_frequency_by_element_cm-1": {"Sb": 239, "O": 477, "F": 287}, "debye_temperature_of_the_mean_frequency_K": 709, "widest_gap_cm-1": 239, "branch_groups": [{"branches": 20, "range_cm-1": [0, 494], "kinetic_energy_percent": {"O": 41, "F": 30, "Sb": 29}}, {"branches": 4, "range_cm-1": [733, 918], "kinetic_energy_percent": {"O": 94}}], "zero_point_energy_meV_per_atom": 68.8, "vibrational_free_energy_meV_per_atom": {"50 K": 69, "100 K": 67, "200 K": 59, "298 K": 43, "600 K": -42, "1000 K": -209}, "vibrational_entropy_J_per_K_mol_atoms": {"50 K": 0.9, "100 K": 4.2, "200 K": 12.2, "298 K": 19.1, "600 K": 33.9, "1000 K": 46.0}, "isochoric_heat_capacity_J_per_K_mol_atoms": {"50 K": 2.3, "100 K": 7.8, "200 K": 15.3, "298 K": 18.9, "600 K": 22.9, "1000 K": 24.2}, "isochoric_specific_heat_at_298_K_J_per_g_K": 0.438, "mean_on_site_force_constant_N_per_m": {"Sb": 602, "O": 278, "F": 102}, "rms_displacement_along_one_axis_at_298_K_Å": {"Sb": 0.059, "O": 0.085, "F": 0.09}, "rms_displacement_along_one_axis_at_0_K_Å": {"Sb": 0.029, "O": 0.057, "F": 0.059}, "rms_displacement_by_axis_at_298_K_Å": {"Sb": {"a": 0.059, "b": 0.062, "c": 0.061}, "O": {"a": 0.081, "b": 0.086, "c": 0.092}, "F": {"a": 0.088, "b": 0.087, "c": 0.094}}}, "ground_state": {"method": "r²SCAN", "program": "dft", "energy_above_hull_meV_per_atom": 24, "magnetic_order": "none"}, "notes_on_the_results": {"notes": ["For the interpolation, each force constant, apart from the dipoles' part, which is summed by Ewald's method, is shared among its pair's periodic images, with weights that fall as the seventh power of their distance, and the shares are then adjusted to meet Born and Huang's conditions of rotational invariance and zero stress. That leaves the modes at the superlattice's own wavevectors as they were calculated.", "The zone's boundary is listed only where a wave doubles the cell. The softest mode there has 80% of its kinetic energy on Sb and 15% on O.", "The dispersion's lines are in the reciprocal axes of the conventional cell, and run from Γ up to the wave that doubles the primitive cell. A point with * is interpolated, which is least sure for the lowest branches, and can make a real mode imaginary, or an imaginary one real. At ζ = 0 the longitudinal modes have their shift for that direction.", "The remaining notes are on the crystal's structure and ground state.", "The crystal lies 24 meV per atom above another structure of this formula, one from our own calculations in space group P2_1/c, whose strongest bonds, judged by their lengths, form layers."]}, "run_times": {"this_property": ["r²SCAN single point, 25 runs (8 atoms, 6×6×6 k-mesh): 15 to 22 s each on 4 vCPUs (AMD EPYC), summing to 7.2 min.", "r²SCAN single point, 86 runs (16 atoms, 108 k-points): 5 to 13 s each on 16 vCPUs (AMD EPYC), summing to 14 min.", "r²SCAN DFPT permittivity and Born charges with their ground state (8 atoms, 144 k-points, further k-points of its own for the field's response): 45 s on 4 vCPUs (Intel Xeon 6975P-C).", "phonopy, phonon spectrum and thermal properties from given force constants (8 atoms): 4 s on 4 vCPUs (AMD EPYC).", "phonopy, phonon spectrum and thermal properties from given force constants (8 atoms): 26 s on 1 vCPU (Intel Xeon).", "phonopy, phonon density of states from given force constants (8 atoms): 11 s on 1 vCPU (Intel Xeon).", "phonopy, phonon dispersion from given force constants (8 atoms): 1 s on 1 vCPU (Intel Xeon).", "Together these used 4.2 vCPU-hours."]}}